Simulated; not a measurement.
{"formula": "Ba3SmRu2O9", "space_group": "P6_3/mmc", "property": "relaxed structure and formation energy", "method": {"name": "r²SCAN", "program": "our DFT code", "known_error": "On compounds of trivalent lanthanides with 4f in the core in our tests, it missed measured volumes by 1.5% and five formation enthalpies by 0.1 eV per atom on average. Its competing phases and elements may have used any of our builds. Put on one zero, their energies agreed within 0.13 meV per atom in nine of ten, but about one magnetic run in fifty ended in another state."}, "notes": ["A learned potential took the relaxation's first steps, and DFT finished it. No distortion of lower symmetry was looked for, except any that an order of spins or orbitals brings, so the crystal may be unstable against one.", "The hull is built from a list of measured and predicted phases of these elements, in the same method. Most of those were relaxed by a learned potential and then loosely by DFT, which in a few left the potential's cell as it was.", "A label such as Ba1 counts that element's sites, in the structure's order.", "The formation energy is relative to bcc Ba, rhombohedral Sm, hcp Ru and O₂ molecules.", "Our list of phases has no other structure of this formula, so none was compared.", "Sm is calculated as trivalent, with its 4f electrons held in the core, so their moment and levels are left out. Its PAW file is pslibrary's, regenerated with an added f projector that was set by agreement with VASP.", "Holding 4f in the core leaves false steps in formation energy from one lanthanide to the next. In our tests against measurement, and relative to La₂O₃, the sesquioxides in plain r²SCAN are bound too weakly by 0.4 eV for each Pr, 0.25 for Nd and 0.1 for Sm, and too strongly by up to 0.1 for Tb to Er and 0.2 for Tm. Gd's and Lu's, with 4f in the valence, are 0.15 and 0.2 too weak on that scale. The steps are smaller in alloys. The energy above the hull mostly cancels these steps. A frozen 4f shell overstates the lanthanides' contraction. In our r²SCAN tests against measured cells, insulators' volumes were typically 2% too large with Pr or Nd and 1 to 2% too small with Dy to Tm, against 0.5% too large with Y, La or Lu. Sm's empty 4f level may really lie below the conduction band, and narrow the gap.", "Its gap is called direct or indirect in the zone of the magnetic cell, which is twice as large as the crystal's primitive cell and folds its bands.", "The calculation leaves out spin–orbit coupling, which is strong on Ru, and can change or remove the moments, and with them the order and any gap.", "r²SCAN can choose the wrong magnetic order, or give one to a crystal that really has none."], "caution": "Some of these results are doubtful; see the notes after them.", "structure": {"cell": {"a": 5.942, "c": 14.7}, "sites": [["Ba", "2b", 0, 0, 0.25], ["Ba", "4f", "1/3", "2/3", 0.1032], ["Sm", "2a", 0, 0, 0], ["Ru", "4f", "1/3", "2/3", 0.6632], ["O", "6h", 0.5108, 0.0216, 0.25], ["O", "12k", 0.1771, 0.3542, 0.5917]], "relaxed_in": "r²SCAN", "before_relaxation": {"source": "a measured one from the Crystallography Open Database", "space_group": "P6_3/mmc", "cell": {"a": 5.914, "c": 14.651}, "sites": [["Ba", "2b", 0, 0, 0.25], ["Ba", "4f", "1/3", "2/3", 0.0974], ["Sm", "2a", 0, 0, 0], ["Ru", "4f", "1/3", "2/3", 0.6636], ["O", "6h", 0.512, 0.024, 0.25], ["O", "12k", 0.1775, 0.355, 0.5901]]}}, "values": {"formation_energy_eV_per_atom": -2.48, "energy_above_hull_meV_per_atom": 0, "band_gap_eV": 0.58, "gap_is_direct": false, "least_direct_gap_eV": 0.6, "density_g_per_cm3": 6.71, "volume_Å3_per_atom": 14.98, "magnetic_order_without_4f_moments": "antiferromagnetic", "kind_of_order_is_decided_in_this_method": true, "net_moment_without_4f_moments_μB_per_formula_unit": 0.0, "dimensions_of_bonding": 3, "is_polar": false, "nearest_neighbours_Å": {"Ru–O": 1.92, "Sm–O": 2.27, "Ba–O": 2.83}, "neighbours": {"Ba1": "12 O (6 at 2.96 and 6 at 2.97 Å) [BaO₁₂ anticuboctahedron]", "Ba2": "12 O (3 at 2.83, 6 at 2.98 and 3 at 3.28 Å) [BaO₁₂ cuboctahedron]", "Sm": "6 O at 2.27 Å [SmO₆ octahedron]", "Ru": "6 O (3 at 1.92 and 3 at 2.05 Å) and 1 Ru at 2.55 Å [RuO₆ octahedron, angles 85 to 93°]", "O1": "2 Ru at 2.05 Å (77° apart) and 4 Ba (2 at 2.83 and 2 at 2.97 Å)", "O2": "1 Ru at 1.92 Å, 1 Sm at 2.27 Å and 4 Ba (1 at 2.96, 2 at 2.98 and 1 at 3.28 Å)"}, "shortest_distances_of_other_pairs_Å": {"Ba–Ru": 3.54, "Ba–Sm": 3.68}, "lowest_mixture_of_other_formulas": [{"formula": "Ba2SmRuO6", "space_group": "R-3", "share_of_atoms": 0.667, "formation_energy_eV_per_atom": -2.694, "structure_is_by_analogy": true}, {"formula": "BaRuO3", "space_group": "P6_3/mmc", "share_of_atoms": 0.333, "formation_energy_eV_per_atom": -2.047, "structure_is_from": "the Materials Project"}], "energy_above_that_mixture_meV_per_atom": -1}, "measured": ["Measured at an unlisted temperature: a = 5.914 Å and c = 14.651 Å (Zeitschrift für Naturforschung B 51, 79, 1996; COD 2002739). The relaxed volume is 1.3% larger. In the measured cell, the relaxed fractional coordinates put every atom within 0.09 Å of its measured place.", "Measured: volume 14.79 Å³/atom (diffraction)."], "notes_on_the_results": {"notes": ["Through its 12 O, Ba1 shares faces with 6 Ba, 2 Sm and 6 Ru, and corners with 12 Ba. Through its 12 O, Ba2 shares faces with 7 Ba, 3 Sm and 4 Ru, and corners with 9 Ba and 3 Ru. Through its 6 O, Sm shares faces with 8 Ba, and corners with 6 Ru. Through its 6 O, Ru shares faces with 7 Ba and 1 Ru, and corners with 3 Ba and 3 Sm.", "The relaxed crystal is itself among the listed phases, one from the Materials Project, and the Materials Project or the COD lists a sample in its space group.", "Without a U, the gap in r²SCAN of a compound with moments on an open d shell can be several times too narrow."]}, "run_times": {"relaxation_and_ground_state": ["The learned potential PET-OMat, first guess at the structure, which DFT may not use (30 atoms): 11 s on 4 vCPUs (AMD EPYC).", "Our DFT code, r²SCAN single point, 5 runs (30 atoms): from 16 s (50 k-points, light settings) to 47 s (50 k-points, spin-polarised, light settings) on 4 vCPUs (AMD EPYC), summing to 2.7 min.", "Our DFT code, r²SCAN single point, 11 runs (spin-polarised): from 10 s (30 atoms, 50 k-points, light settings) to 59 s (60 atoms, 72 k-points) on 16 vCPUs (AMD EPYC), summing to 5.9 min.", "Our DFT code, r²SCAN relaxation, 2 runs (spin-polarised): 20 s (30 atoms, 50 k-points, 7 steps) and 2.1 min (60 atoms, 72 k-points, 5 steps) on 16 vCPUs (AMD EPYC).", "Our DFT code, r²SCAN single point with band energies, 3 runs (60 atoms, 72 k-points, spin-polarised): from 2.3 min (bands at 6 k-points) to 3.3 min (bands at 66 k-points) on 16 vCPUs (AMD EPYC), summing to 8.4 min.", "Together these used 4.6 vCPU-hours."]}}